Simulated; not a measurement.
{"formula": "ZrPtAl", "space_group": "P-62c", "property": "electron–phonon coupling and superconductivity", "method": {"name": "Harmonic phonons and their coupling to the electrons by linear response in r²SCAN, without spin–orbit coupling, and then the isotropic Eliashberg equations, with an assumed μ* of 0.13, the conventional value (arXiv:cond-mat/9604124), which we take at the phonons' root mean square energy", "program": "dft", "known_error": "In our tests on 39 superconductors it gave 0.3 to 5.5 times the measured transition temperature, and typically 1.3 times, on 20 its λ was typically 1.5 times the value inferred from experiment, and a few metals that hardly superconduct, or don't, got transitions of up to 12 K."}, "notes": ["The mesh of phonons stands for a supercell 14 Å wide. The electrons' smearing of 0.4 eV, with which the phonons were calculated, can hide a weak charge-density wave. For the sums over the Fermi surface, the phonons and their coupling were interpolated onto a much denser mesh.", "Our own script gets the gap at 0 K, which is Δ and not 2Δ, from the isotropic transition by Mitrović's fit, the coherence length from that gap, and the penetration depth from λ and the plasma energy, as means over directions for a crystal without defects."], "caution": "Some of these results are doubtful; see the notes after them.", "values": {"electron_phonon_coupling_lambda": 0.83, "lambda_by_the_element_that_moves": {"Zr": 0.29, "Pt": 0.41, "Al": 0.12}, "three_lowest_branches_share_of_lambda_percent": 20, "most_strongly_coupled_share_of_the_zone_that_gives_half_of_lambda_percent": 43, "superconducting_temperature_K": 6.0, "superconducting_temperature_at_other_mu_star_K": {"0.10": 7.7, "0.16": 4.6}, "superconducting_temperature_anisotropic_K": 7.0, "superconducting_temperature_by_mcmillans_formula_K": 6.5, "superconducting_temperature_by_allen_and_dynes_formula_K": 6.8, "superconducting_gap_meV": 0.96, "gap_spread_percent": 23, "london_penetration_depth_nm": 130, "coherence_length_nm": 23, "sommerfeld_coefficient_with_phonon_enhancement_mJ_per_K2_per_mol_of_formula_units": 10, "states_of_both_spins_at_fermi_level_per_eV_per_atom": 0.79, "plasma_energy_eV": 2.1, "root_mean_square_fermi_speed_1e6_m_per_s": 0.2, "coupling_weighted_logarithmic_mean_phonon_energy_meV": 13, "coupling_weighted_root_mean_square_phonon_energy_meV": 18, "lambda_times_mean_square_phonon_energy_meV2": 260, "phonon_energy_below_which_half_of_lambda_lies_meV": 13, "highest_phonon_energy_meV": 40}, "structure": {"cell": {"a": 7.119, "c": 7.27}, "sites": [["Zr", "6h", 0.0186, 0.4133, 0.25], ["Pt", "2b", 0, 0, 0.25], ["Pt", "4f", "1/3", "2/3", 0.5265], ["Al", "6g", 0.743, 0, 0]], "relaxed_in": "r²SCAN", "starting_structure": "a calculated one from the Materials Project"}, "ground_state": {"method": "r²SCAN", "program": "dft", "energy_above_hull_meV_per_atom": 0, "magnetic_order": "none"}, "notes_on_the_results": {"notes": ["The density of states is averaged over much less than 0.1 eV, and a mean over that range differs from it.", "The anisotropic transition temperature is from equations that let the gap vary over the Fermi surface, and follow the density of states away from the Fermi level. At a quarter of that temperature, the middle 90% of the states at the Fermi level have gaps of 1.03 to 1.29 meV, a spread of 23% of their mean.", "With an eighth of the points on the mesh for the Fermi surface, λ comes out 2% lower, and the transition 0.2 K lower. The density of states on the mesh for the Fermi surface is 6% above the converged one, so λ is probably about as much too high. The figure that is given for the states at the Fermi level is the converged one, and not the mesh's. The phonons' own mesh wasn't refined.", "The Fermi level lies on a narrow peak, where the density of states is 81% above its mean over about 0.2 eV either way. The smeared phonons don't feel that peak, and scattering would wash it out, so λ may be too high. Spin–orbit coupling is left out, which may matter with Pt.", "The remaining notes are on the crystal's structure and ground state.", "Spin–orbit coupling takes the ground state's density of states at the Fermi level from 0.64 to 0.47 per eV per atom. So large a change may come from a sharp peak, and is then unreliable."]}, "run_times": {"this_property": ["r²SCAN single point, 2 runs (18 atoms): 24 s (4×4×4 k-mesh) and 63 s (7×7×7 k-mesh) on 4 vCPUs (Intel Xeon).", "r²SCAN relaxation (18 atoms, 135 k-points, 2 steps): 10 s on 16 vCPUs (Intel Xeon).", "r²SCAN DFPT electron–phonon coupling with its ground state, Boltzmann resistivity and Eliashberg equations (18 atoms, 4×4×4 k-mesh, 2×2×2 q-mesh, 12×12×12 fine k- and q-mesh): 29 min on 60 vCPUs (Intel Xeon).", "Together these used 29 vCPU-hours."]}}